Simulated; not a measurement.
{"formula": "RbBa2Cr2Cl11", "space_group": "I4/mmm", "property": "effective masses", "method": {"name": "r²SCAN+U+rVV10 without spin–orbit coupling or phonons, as the bare bands' conductivity masses, averaged over each edge's carriers at 300 K", "program": "The DFT code and BoltzTraP2 26.3.1", "known_error": "We have no test on magnets, whose masses depend strongly on the functional and the U."}, "notes": ["A carrier's mass is the harmonic mean over directions.", "The distance to the next band is the least at one k-point, among the states within 0.1 eV of the edge.", "Spin–orbit coupling splits a degenerate valence top, and can make the holes' density-of-states mass lighter.", "The moments are held in their order, which a real crystal may have lost at 300 K. Another order, even of nearly the same energy, can halve or double a heavy mass.", "These masses can depend strongly on the U, and with the same U two codes differed by a quarter in one of our tests. Real carriers in such a crystal may hop as small polarons, which are left out.", "Coordinates of k are in the reciprocal axes of the conventional cell.", "The remaining notes are on the crystal's structure and ground state.", "In our tests on five chlorides and bromides, the gap in r²SCAN with a U was up to 1.5 eV too narrow.", "r²SCAN+U+rVV10 can choose the wrong magnetic order, or give one to a crystal that really has none."], "values": {"electron_mass_mₑ": 2.3, "electron_masses_by_direction_mₑ": {"in the ab plane": 2.7, "along c": 1.8}, "electron_density_of_states_mass_mₑ": 2.0, "effective_density_of_conduction_states_at_300_K_per_cm3": 6.9e+19, "conduction_bottom_at": "zone-boundary point k = (0, 0, 1)", "distance_to_the_next_conduction_band_of_its_spin_eV": 0.41, "hole_mass_mₑ": 2.8, "hole_masses_by_direction_mₑ": {"in the ab plane": 4.8, "along c": 1.5}, "hole_density_of_states_mass_mₑ": 9.2, "effective_density_of_valence_states_at_300_K_per_cm3": 7e+20, "valence_top_at": "zone-boundary point k = (0, 0, 1)", "distance_to_the_next_valence_band_of_its_spin_eV": 0.0}, "structure": {"cell": {"a": 6.886, "c": 18.611}, "sites": [["Rb", "2a", 0, 0, 0], ["Ba", "4d", 0, 0.5, 0.25], ["Cr", "4e", 0, 0, 0.3738], ["Cl", "2b", 0, 0, 0.5], ["Cl", "4e", 0, 0, 0.2491], ["Cl", "16m", 0.2409, 0.2409, 0.3695]], "relaxed_in": "r²SCAN+U+rVV10 (U = 1 eV on Cr)", "starting_structure": "a calculated one, made by putting other elements into a structure from the Materials Project or the Crystallography Open Database and relaxing it with the learned potential PET-OMat"}, "ground_state": {"method": "r²SCAN+U+rVV10", "program": "dft", "energy_above_hull_meV_per_atom": 23, "magnetic_order": "antiferromagnetic"}, "notes_on_the_results": {"notes": ["Two bands of one spin meet at the valence top, to within 5 meV."]}, "run_times": {"this_property": ["r²SCAN+U+rVV10 single point with band energies, 7 runs (16 atoms, 100 k-points, spin-polarised): from 11 s (bands at 1 k-point) to 2.8 min (bands at 320 k-points) on 16 vCPUs, summing to 10 min.", "BoltzTraP2, band interpolation and Boltzmann transport (16 atoms, 20 bands, 412 irreducible k-points): 21 s on 4 vCPUs (AMD EPYC).", "Together these used 2.7 vCPU-hours."]}}